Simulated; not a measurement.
{"formula": "Mg3VO4", "space_group": "P2/c", "property": "band gap", "method": {"name": "HSE06, without phonons or spin–orbit coupling", "program": "dft", "known_error": "In our tests on seven magnetic oxides of Ti or V, HSE06's gap was 0.9 to 2.2 eV wider than the measured one."}, "notes": ["Whether the gap is direct is judged in the zone of the magnetic cell, which is twice as large as the crystal's primitive cell and folds its bands.", "Excitations within a partly filled d shell can absorb light far below this gap.", "The remaining notes are on the crystal's structure and ground state.", "r²SCAN+U can choose the wrong magnetic order, or give one to a crystal that really has none."], "caution": "The crystal's structure or ground state is in some doubt; see the notes after the results.", "values": {"band_gap_eV": 3.38, "gap_type": "direct", "least_direct_gap_eV": 3.38, "sizes_of_the_largest_moments_within_atomic_spheres_μB": {"V": 2.2}}, "structure": {"cell": {"a": 5.203, "b": 5.996, "c": 5.162, "beta": 109.34}, "sites": [["Mg", "2e", 0, 0.1236, 0.25], ["Mg", "2e", 0, 0.626, 0.25], ["Mg", "2f", 0.5, 0.8769, 0.25], ["V", "2f", 0.5, 0.3792, 0.25], ["O", "4g", 0.2398, 0.3691, 0.5001], ["O", "4g", 0.2485, 0.1219, 0.9962]], "relaxed_in": "r²SCAN+U (U = 1 eV on V)", "starting_structure": "a calculated one from the Open Quantum Materials Database"}, "ground_state": {"method": "r²SCAN+U", "program": "dft", "energy_above_hull_meV_per_atom": 4, "band_gap_eV": 2.68, "magnetic_order": "antiferromagnetic"}, "notes_on_the_results": {"notes": ["The remaining notes are on the crystal's structure and ground state.", "The lowest calculated mixture of competing phases rests on the fitted energy of V, with which that metal's compounds are usually off by 0.1 eV for each of its atoms, and seldom by over 0.3. Alloys and other metal-rich compounds of V are left out in r²SCAN+U, and one of them might lower the mixture."]}, "run_times": {"this_property": ["HSE06 single point (32 atoms, 36 k-points, spin-polarised): 44 s on 16 vCPUs (Intel Xeon)."]}}